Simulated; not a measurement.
{"formula": "Te", "space_group": "P3_121", "property": "second-order optical susceptibility", "method": {"name": "r²SCAN perturbation theory to third order, for the electrons at low frequency with the ions held, on the structure from r²SCAN+rVV10", "program": "The DFT code, with our own scripts for the figures over directions", "known_error": "The error of these figures isn't known, since our tests against measurement counted no such run."}, "notes": ["The response has local fields but no excitons, and keeps r²SCAN's own gap, which is about 0.7 eV on its k-mesh, though a mesh can miss the band edges.", "If spin–orbit coupling, which this response leaves out, makes the real gap narrower than r²SCAN's is without it, the electrons' response is probably larger, and if it closes or inverts the gap these values don't hold.", "The remaining notes are on the crystal's structure and ground state.", "The ground state's two gaps alone don't show whether spin–orbit coupling has inverted the bands.", "With spin–orbit coupling a gap in r²SCAN+rVV10 is usually too narrow, unless the bands are inverted, so it needn't be nearer the real one than the gap without."], "caution": "Some of these results are doubtful; see the notes after them.", "values": {"powder_d_pm_per_V": null, "largest_d_with_pump_and_harmonic_polarised_alike_pm_per_V": null}, "structure": {"cell": {"a": 4.466, "c": 5.949}, "sites": [["Te", "3a", 0.2649, 0, "1/3"]], "relaxed_in": "r²SCAN+rVV10", "starting_structure": "a measured one from the Crystallography Open Database"}, "ground_state": {"method": "r²SCAN+rVV10", "program": "dft", "energy_above_hull_meV_per_atom": 0, "magnetic_order": "none"}, "notes_on_the_results": {"notes": ["This run failed a check, so its figures are only in these notes, as calculated, and aren't given as values. In r²SCAN+rVV10 the least direct gap is only 0.33 eV, which is too small for us to rely on a response of third order.", "d = χ⁽²⁾/2 in pm/V, with x along a and z along c: d₁₁ = +850, and symmetry gives the rest.", "Kurtz and Perry's root mean square over orientations, as for a powder, is 586 pm/V. With the pump and its harmonic polarised alike, d reaches 850 pm/V, along a.", "The electrons' refractive index at low frequency is 5.214 for light polarised across c and 6.635 along it. Miller's ratio, the powder's d over the cube of the mean susceptibility of 31.8, is 0.018 pm/V. The run bounds its own numerical error at 16.9 pm/V in an entry of d.", "The remaining notes are on the crystal's structure and ground state.", "Learned potentials relaxed some other structures of this formula and put them higher, and DFT didn't calculate them, so one may still be lower.", "In r²SCAN+rVV10, a gap as narrow as this crystal's is often half the real one, or less."]}, "run_times": {"this_property": ["r²SCAN DFPT Raman tensors and χ⁽²⁾ with their ground state (3 atoms, 100 k-points, 1,960-point k-mesh for the field's response in a reduced basis): 15 min on 16 vCPUs (Intel Xeon)."]}}